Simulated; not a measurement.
{"formula": "C14H12N2NiO2", "space_group": "P2_1/c", "property": "orbital make-up of the electronic states", "method": {"name": "r²SCAN+rVV10, with Löwdin's projections of the states", "program": "our DFT code", "known_error": "In our tests on 61 crystals, our DFT code and VASP agreed within 0.05 eV on a centre and 1 point on a share nine times in ten, but another choice of orbitals often changes a share by 10 to 60% of itself, and typically moves a centre by 0.1 eV, or by 0.3 for an early metal's d and 0.7 for a metal's p."}, "notes": ["Our DFT code projects the states on free atoms' orbitals, made orthogonal by Löwdin's method, and our own script averages over energy, so counts and shares are approximate.", "A shell's centre is the mean energy of the middle 80% of its filled states, over all its element's atoms, and its marks are the means around their 10% and 90% points. Its count includes its share of the bonds, so a formally empty shell has one too.", "Energies are from the valence-band top, and states are counted down to −12 eV. A shell may have gaps between its marks, so its centre is a mean and needn't be a level. Weight in a distant band can pull a mark far out, and the centre too.", "The shares of the highest filled and the lowest empty state are means over any states that are degenerate with them. Those within 0.3 eV can differ, since a flatter band nearby can outweigh that state.", "The rest of the states lies in shells that aren't named, such as most elements' outer s, or in no orbital, as between the atoms. Most metals' empty p shells aren't projected on, so their neighbours' counts and shares take in part of that weight."], "caution": "Some of these results are doubtful; see the notes after them.", "structure": {"cell": {"a": 12.601, "b": 5.769, "c": 7.835, "beta": 93.45}, "sites": [["N", "4e", 0.0864, 0.2508, 0.9786], ["H", "4e", 0.0548, 0.1165, 0.4063], ["H", "4e", 0.2223, 0.0553, 0.5153], ["H", "4e", 0.2197, 0.5805, 0.3221], ["H", "4e", 0.378, 0.1682, 0.6705], ["H", "4e", 0.4029, 0.6758, 0.4285], ["H", "4e", 0.4839, 0.0565, 0.3523], ["Ni", "2a", 0, 0, 0], ["C", "4e", 0.1826, 0.2179, 0.541], ["C", "4e", 0.1938, 0.6021, 0.6841], ["C", "4e", 0.2405, 0.1141, 0.1424], ["C", "4e", 0.256, 0.7571, 0.7881], ["C", "4e", 0.3451, 0.1654, 0.2039], ["C", "4e", 0.3582, 0.7014, 0.8471], ["C", "4e", 0.4041, 0.0115, 0.3051], ["O", "4e", 0.0975, 0.6643, 0.6341]], "relaxed_in": "r²SCAN+rVV10", "starting_structure": "a measured one from the Crystallography Open Database"}, "values": {"filled_shells": {"N 2p": {"electrons_per_atom": 3.8, "centre_eV": -5.89, "lower_mark_eV": -9.5, "upper_mark_eV": -2.7}, "H 1s": {"electrons_per_atom": 0.6, "centre_eV": -6.8, "lower_mark_eV": -10.3, "upper_mark_eV": -4.1}, "Ni 3d": {"electrons_per_atom": 8.4, "centre_eV": -1.38, "lower_mark_eV": -4.9, "upper_mark_eV": -0.2}, "C 2p": {"electrons_per_atom": 2.7, "centre_eV": -5.66, "lower_mark_eV": -9.9, "upper_mark_eV": -1.8}, "O 2p": {"electrons_per_atom": 4.7, "centre_eV": -4.81, "lower_mark_eV": -8.7, "upper_mark_eV": -1.5}}, "shares_within_0.3_eV_of_the_valence_band_top_percent": {"Ni 3d": 52, "C 2p": 24, "O 2p": 18, "N 2p": 5, "the rest": 1}, "shares_within_0.3_eV_of_the_conduction_band_bottom_percent": {"C 2p": 69, "N 2p": 20, "O 2p": 4, "Ni 3d": 3, "the rest": 4}, "shares_of_the_highest_filled_state_percent": {"Ni 3d": 51, "C 2p": 23, "O 2p": 19, "N 2p": 6, "the rest": 1}, "shares_of_the_lowest_empty_state_percent": {"C 2p": 71, "N 2p": 21, "O 2p": 4, "the rest": 4}}, "ground_state": {"method": "r²SCAN+rVV10", "program": "our DFT code", "energy_above_hull_meV_per_atom": 174, "magnetic_order": "none"}, "notes_on_the_results": {"notes": ["What a shell has below the lowest energy that is counted, as in the 2s bands of N, O and F, is left out, so its count can be short. That limit may run through a band here, so the marks and centres of H 1s may depend on it.", "The remaining notes are on the crystal's structure and ground state.", "Its volume ends 7% smaller than in the measured structure from which it began. The calculation leaves out thermal and zero-point expansion.", "In our tests on crystals of molecules, so narrow a gap in r²SCAN+rVV10 was typically 40 to 50% narrower than HSE06's."]}, "run_times": {"this_property": ["Our DFT code, r²SCAN+rVV10 single point with density of states (62 atoms, 60 k-points, 350-point k-mesh for the density of states): 2.5 min on 16 vCPUs (Intel Xeon)."]}}